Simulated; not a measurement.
{"formula": "CsNiThSe3", "space_group": "P-1", "property": "electric field gradients and quadrupole couplings", "method": {"name": "r²SCAN+rVV10", "program": "our DFT code", "known_error": "In our tests on 74 crystals, none a known magnet or with a U, 83 quadrupole couplings lay typically 10% from the measured ones, but small ones can be far off, and in four salts with nearly degenerate d orbitals Fe's Mössbauer splittings were mostly 1.6 to 3 times too large."}, "notes": ["The gradients are for atoms at rest. Vzz is the tensor's principal value of largest size. A coupling is the size of eQVzz/h, for the isotope's tabulated quadrupole moment Q (Stone, IAEA, INDC(NDS)-0833, 2021). A site's number counts its element's sites in the structure's order.", "Spin–orbit coupling is left out, which can move the gradients at and beside Th. In our tests it moved some heavy elements' by next to nothing, and Bi's in Bi₂Se₃ by over half.", "The gradient at Ni is less sure than the known error says. In our repeats of gradients over 0.3 × 10²¹ V/m² that passed our other checks, our DFT code's and VASP's sizes differed by over a quarter at 17 of 48 sites of Ni and 12 of 44 of Ir, against 4% of all others.", "We haven't compared a gradient at Th with measurement, so the known error doesn't cover it.", "The gradients are those of the magnetic state, whose order, uneven filling of the orbitals or slight distortion can give a site a gradient or an asymmetry that the structure's symmetry forbids. Where it makes a site's atoms differ, the largest is given. An NQR line leaves out the hyperfine field of that order, which would split it.", "The remaining notes are on the crystal's structure and ground state.", "r²SCAN's large moments can open a gap in a chalcogenide or pnictide of Fe, Co or Ni that is really a metal, as FeSe is, though a real gap may also be over twice as wide.", "r²SCAN+rVV10 can choose the wrong magnetic order, or give one to a crystal that really has none."], "structure": {"cell": {"a": 4.176, "b": 9.775, "c": 9.903, "alpha": 68.09, "beta": 89.89, "gamma": 89.2}, "sites": [["Cs", "2i", 0.239, 0.2867, 0.2476], ["Ni", "2i", 0.1935, 0.4234, 0.5854], ["Th", "2i", 0.2549, 0.811, 0.1676], ["Se", "2i", 0.2406, 0.3841, 0.8493], ["Se", "2i", 0.2514, 0.9712, 0.8439], ["Se", "2i", 0.2826, 0.6854, 0.4741]], "relaxed_in": "r²SCAN+rVV10", "starting_structure": "a calculated one from the Alexandria database"}, "values": {"sites": {"Cs": {"Vzz_1e21_V_per_m2": -6.78, "asymmetry": 0.51, "Vzz_axis": "at 45° to its shortest bond (to Se)", "isotope": "133Cs", "quadrupole_coupling_size_MHz": 0.562, "highest_NQR_line_MHz": 0.117}, "Ni": {"Vzz_1e21_V_per_m2": 5.18, "asymmetry": 0.31, "isotope": "61Ni", "quadrupole_coupling_size_MHz": 20.3, "highest_NQR_line_MHz": 10.3}, "Th": {"Vzz_1e21_V_per_m2": 9.96, "asymmetry": 0.02, "isotope": "229Th", "quadrupole_coupling_size_MHz": 749, "highest_NQR_line_MHz": 225}, "Se1": {"Vzz_1e21_V_per_m2": 11.6, "asymmetry": 0.17}, "Se2": {"Vzz_1e21_V_per_m2": 1.14, "asymmetry": 0.72}, "Se3": {"Vzz_1e21_V_per_m2": -15.5, "asymmetry": 0.71}}}, "ground_state": {"method": "r²SCAN+rVV10", "program": "our DFT code", "energy_above_hull_meV_per_atom": 48, "magnetic_order": "antiferromagnetic"}, "notes_on_the_results": {"notes": ["The remaining notes are on the crystal's structure and ground state.", "The crystal's relaxation began in space group P2_1/m with 12 atoms in the primitive cell, and didn't keep that symmetry."]}, "run_times": {"this_property": ["Our DFT code, r²SCAN+rVV10 single point with electric field gradients (24 atoms, 60 k-points, spin-polarised): 2.5 min on 16 vCPUs (Intel Xeon)."]}}